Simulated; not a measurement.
{"formula": "PuOs3B2", "space_group": "P6/mmm", "property": "relaxed structure and formation energy", "method": {"name": "r²SCAN", "program": "dft", "known_error": "On compounds of Pa to Cm in our tests, with or without rVV10, it missed over 50 measured formation enthalpies by 0.07 to 0.08 eV per atom and 147 volumes by 2.2% on average."}, "notes": ["A learned potential took the relaxation's first steps, and DFT finished it. No distortion of lower symmetry was looked for, except any that an order of spins or orbitals brings, so the crystal may be unstable against one.", "The values with spin–orbit coupling rest on a further run, with no atom moved and the spins started along c. All the others leave it out. With Pa to Cm we haven't tested the coupling's effect on the formation energy against measurement, and it can differ much between functionals and between programs.", "The hull is built from a list of measured and predicted phases of these elements, in the same method. Most of those were relaxed by a learned potential and then loosely by DFT, which in a few left the potential's cell as it was.", "In our tests the cohesive energies of 22 transition metals missed by 0.4 eV per atom on average, and a compound carries its elements' errors in proportion.", "In our tests the cohesive energies of Th to Cm missed by up to 1 eV per atom.", "The density takes Pu's mass number as 244.", "The states at the Fermi level are averaged over about 0.1 eV.", "Our list of phases has no other structure of this formula, so none was compared.", "A partly filled 5f shell has several states in r²SCAN, and a calculation can end in one that is up to 0.1 eV per atom above the lowest, with another gap and another ranking of the magnetic orders. In our tests, r²SCAN's volumes for metals with moments on plutonium ran from 6% too small to 10% too large.", "The moments on plutonium are the spins alone, without the orbital moment, which opposes the spin and is usually as large or larger. The real moments on plutonium, and their order, may be quite different, and in many such metals they vanish. With five 5f electrons plutonium's real moment is about 1 μB at most, and with six it is zero, so a larger spin here doesn't mean a larger real moment.", "Plutonium has no stable isotope, so this crystal is radioactive.", "DFT can miss strong correlation in the 5f bands of plutonium, so the real states at the Fermi level may be quite different.", "r²SCAN can give a metal moments that are too large, or that the real one lacks, and can choose the wrong order."], "values": {"formation_energy_eV_per_atom": -0.328, "energy_above_hull_meV_per_atom": 34, "cohesive_energy_eV_per_atom": 6.99, "band_gap_eV": 0.0, "states_at_fermi_level_per_eV_per_atom": 0.62, "unenhanced_sommerfeld_coefficient_mJ_per_K2_per_mol_of_atoms": 1.46, "density_g_per_cm3": 17.43, "volume_Å3_per_atom": 13.28, "magnetic_order": "antiferromagnetic", "kind_of_order_is_decided_in_this_method": true, "net_moment_μB_per_formula_unit": 0.0, "formation_energy_with_spin_orbit_eV_per_atom": -0.338, "band_gap_with_spin_orbit_eV": 0.0, "states_at_fermi_level_with_spin_orbit_per_eV_per_atom": 0.66, "dimensions_of_bonding": 3, "is_polar": false, "nearest_neighbours_Å": {"Os–B": 2.19, "Pu–Pu": 2.97}, "neighbours": {"Pu": "2 Pu at 2.97 Å, 12 Os at 3.15 Å and 6 B at 3.22 Å", "Os": "4 B at 2.19 Å, 6 Os (4 at 2.78 and 2 at 2.97 Å) and 4 Pu at 3.15 Å", "B": "6 Os at 2.19 Å and 3 Pu at 3.22 Å"}, "lowest_mixture_of_other_formulas": [{"formula": "PuOs2B2", "space_group": "Fddd", "share_of_atoms": 0.833, "formation_energy_eV_per_atom": -0.434, "structure_is_by_analogy": true}, {"formula": "Os", "share_of_atoms": 0.167}], "energy_above_that_mixture_meV_per_atom": 34}, "structure": {"cell": {"a": 5.569, "c": 2.967}, "sites": [["Pu", "1a", 0, 0, 0], ["Os", "3g", 0.5, 0, 0.5], ["B", "2c", "1/3", "2/3", 0]], "relaxed_in": "r²SCAN", "before_relaxation": {"source": "a calculated one from the Materials Project", "space_group": "P6/mmm", "cell": {"a": 5.597, "c": 2.969}, "sites": [["Pu", "1a", 0, 0, 0], ["Os", "3g", 0.5, 0, 0.5], ["B", "2c", "1/3", "2/3", 0]]}}, "notes_on_the_results": {"notes": ["The formation energy is relative to distorted δ-Pu (not its usual form, antiferromagnetic in r²SCAN, unlike the real metal), hcp Os and α-rhombohedral B.", "The relaxed crystal is itself among the listed phases, one from the Materials Project, and the Materials Project or the COD lists a sample in its space group."]}, "run_times": {"relaxation_and_ground_state": ["r²SCAN single point, 10 runs (spin-polarised): from 11 s (6 atoms, 128 k-points) to 44 s (6 atoms, 2,000 k-points) on 4 vCPUs (AMD EPYC), summing to 3.8 min.", "r²SCAN single point, 8 runs (spin-polarised): from 16 s (12 atoms, 312 k-points, light settings) to 1.7 min (24 atoms, 192 k-points, light settings) on 16 vCPUs (AMD EPYC), summing to 6.3 min.", "r²SCAN relaxation, 5 runs (spin-polarised): from 36 s (6 atoms, 637 k-points, 6 steps) to 1.9 min (24 atoms, 196 k-points, 7 steps) on 16 vCPUs (AMD EPYC), summing to 5.4 min.", "r²SCAN single point with band energies (12 atoms, 1,000 k-points, bands at 231 k-points, spin-polarised): 78 s on 16 vCPUs (AMD EPYC).", "r²SCAN single point with density of states (12 atoms, 135 k-points, 1,080-point k-mesh for the density of states, spin-polarised): 25 s on 16 vCPUs (AMD EPYC).", "r²SCAN+SOC single point with density of states (12 atoms, 135 k-points, 1,080-point k-mesh for the density of states): 3.0 min on 16 vCPUs (AMD EPYC).", "Together these used 4.6 vCPU-hours."]}}